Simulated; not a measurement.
{"material": "amorphous SiO₂/largely crystalline HfO₂ with an oxide layer of 50% Al and 50% Dy, at 3.6×10¹⁴ cations/cm²", "family": "thinner and thicker dipole layers between amorphous silica and largely crystalline hafnia", "design": {"dopant": "Al", "codopant": "Dy", "share": 50, "cations": 4}, "added_cations_1e14_per_cm2": {"Al": 1.81, "Dy": 1.81}, "method": "Learned potentials made this structure. NEP89 quenched the two films, and PET-MAD relaxed them, and then, with every mass set to 25 u, melted the middle of the stack at 5000 K, held it at 3200 K for 4.5 ps, cooled it to 1400 K in 9 ps and then to 100 K, and relaxed it. r²SCAN in our DFT code at 500 eV (PAW, Γ point, dipole correction) then relaxed it for up to 12 steps, towards 0.12 eV/Å. Atoms tagged 0 stayed where the potentials put them, and those tagged 2 moved as one body. The undoped stacks' and crystalline oxides' values were calculated beforehand in our DFT code, with the same PAW files. A threshold shift is the vacuum step of a blank, which is the same stack with a layer of HfO₂, less this stack's. The learned potential is poor for open 4f shells, so it melted Y in place of Dy, and only the DFT relaxation tells the two apart. There Dy is trivalent, with its 4f electrons held in the core, so their levels are left out of the gap. The blank's layer has as many cations as this one. What HSE06 adds to the blank is taken from a blank with eight. No cell was tested for whether bonds still join the silica to the hafnia.", "check_against_measurements": "At this dose the method failed its check. With La, Al and Y, mean shifts from the blank were 0.165 V off, where predicting no shift gives 0.166, though the three came out in the measured order. From the stack with no layer, which wasn't the check's zero, they were 0.05 V off. The measured values were interpolated or scaled from other doses, and the other elements and quantities are unchecked at this one. Measured with Al alone, in other stacks: +40 mV for each 10¹⁴/cm² (Suarez-Segovia et al., IEEE Electron Device Letters), and +0.12 V for 0.56 nm of its oxide (Zheng et al., IEEE Transactions on Electron Devices, 2022). Measured with Dy alone, in other stacks: about −0.25 V from a 1 nm cap, of which an unknown share reached the interface (Van Elshocht et al., Journal of Vacuum Science and Technology B 27, 209, 2009).", "limits": "There is no silicon channel, gate metal or fixed charge, and the layer was put at the interface by hand. The potentials have no explicit long-range electrostatics. PET-MAD's energies favour large dipoles more than r²SCAN's do, so it probably exaggerates differences between layers. The slab's free faces can set its gap. The melt's height is fixed by an assumed volume for each oxide, which the added thickness mostly repeats.", "note": "This is one small glass. Its step scatters from glass to glass by 0.6 to 1.2 V, depending on the layer, so only the mean of many is a prediction. A state's shares are as our DFT code divides it among the atoms, and another division would give other shares.", "caution": "Some of these results are doubtful; see the notes after them.", "zero_of_the_shifts": "The blank only adds HfO₂ to HfO₂, which should shift nothing, yet its vacuum step lies 0.21 ± 0.05 V from that of the stack with no layer, for an unknown cause. So the zero of these shifts is unsure by about that much, and those from the blank were mostly more negative than the measured ones. This layer's mean shift is negative from the blank and positive from the stack with no layer, so the calculation doesn't show which way it moves a threshold.", "threshold_shift_of_all_cells_V": {"mean": -0.112, "standard_error": 0.088, "cells": 124, "mean_from_the_stack_with_no_layer": 0.103}, "r2SCAN": {"vacuum_step_hafnia_less_silica_eV": -1.544, "slab_gap_eV": 4.342, "highest_filled_state_shares": {"O": 0.94, "Si": 0.0, "Hf": 0.05, "Al": 0.0, "Dy": 0.0}, "lowest_empty_state_shares": {"O": 0.4, "Si": 0.0, "Hf": 0.6, "Al": 0.0, "Dy": 0.0}, "threshold_shift_V": 0.173, "largest_force_left_eV_per_angstrom": 0.114, "dopants": {"Al": {"effective_coordination_number": 3.92, "oxygen_bond_angstrom": 1.778, "share_of_its_oxygens_on_Si": 0.75, "share_of_its_oxygens_on_Hf": 0.5}, "Dy": {"effective_coordination_number": 5.34, "oxygen_bond_angstrom": 2.285, "share_of_its_oxygens_on_Si": 0.58, "share_of_its_oxygens_on_Hf": 0.67}}, "Si_O_Si_bridges": 42, "oxygens_on_one_Si": 12, "O_O_bonds": 0}, "structure_from_the_learned_potentials": {"cell_angstrom": [10.5, 10.5, 28.0], "elements": "O O O O O O O O O Si O O Si Si O Si Si Si O O O O O O O Si O O O O O Si O O O O O O O O O O Si Si Si O Si O O O Si O O O Si Si O O Si Si Si O Si O Si Si O O Si O Si Si O Hf O O O O O O O Hf Hf O O O Hf Hf O Hf O O O Hf Hf O Hf O O O Hf O O O O O O Hf O O O O Hf O O Hf O Hf Hf O O O O Hf O Hf O O O O O Hf O Hf Hf O Hf Hf O Hf O Hf O O O O Al O Al O O O Dy Dy", "tags": "1001000100101011101011011101100011011110001100100000001011101111101100002221211212211121211222111111121212112122211111221221121112222212212221221111111111", "positions_angstrom": [[4.37, 2.929, 9.086], [7.977, 2.748, 7.047], [0.426, 9.484, 7.629], [2.167, 2.381, 10.468], [2.584, 2.646, 5.919], [4.185, 0.449, 6.38], [9.515, 9.741, 5.442], [1.598, 5.935, 10.0], [2.039, 4.202, 7.946], [7.746, 1.691, 8.242], [9.551, 1.668, 14.517], [6.371, 1.012, 7.785], [3.24, 1.734, 9.382], [0.568, 9.525, 6.003], [6.658, 5.974, 14.875], [5.084, 4.388, 9.518], [1.606, 6.141, 11.597], [9.56, 9.828, 8.417], [6.684, 9.696, 10.397], [1.297, 8.131, 5.505], [8.528, 6.135, 10.315], [4.108, 0.427, 9.957], [8.597, 4.931, 5.805], [8.425, 8.239, 11.926], [7.512, 2.121, 9.837], [9.518, 2.885, 13.426], [0.085, 3.268, 6.417], [9.75, 3.667, 17.433], [5.192, 4.466, 11.126], [8.351, 9.051, 7.661], [9.152, 0.88, 8.247], [5.559, 10.349, 7.038], [3.115, 2.383, 12.795], [0.078, 6.563, 12.009], [2.138, 6.81, 7.681], [0.378, 2.748, 12.509], [9.454, 9.319, 9.925], [8.165, 2.925, 12.397], [8.528, 0.467, 11.638], [9.245, 4.48, 8.389], [2.243, 1.184, 8.072], [7.773, 6.522, 7.756], [8.977, 6.716, 11.752], [4.129, 8.01, 12.134], [9.147, 3.828, 6.881], [1.614, 5.299, 5.622], [3.733, 2.324, 14.278], [8.038, 7.598, 5.42], [1.598, 0.23, 5.67], [6.657, 4.666, 9.016], [1.607, 3.85, 6.427], [4.051, 5.562, 8.939], [10.165, 6.702, 6.785], [6.602, 9.758, 5.898], [7.497, 1.712, 11.43], [1.216, 6.734, 6.346], [9.359, 4.189, 14.358], [4.307, 6.223, 15.659], [5.107, 9.596, 9.851], [2.69, 1.112, 6.502], [5.334, 7.019, 14.703], [2.649, 7.29, 12.108], [8.219, 9.522, 10.976], [4.535, 8.238, 10.564], [1.894, 3.041, 11.947], [8.066, 5.465, 8.937], [6.061, 1.456, 12.114], [7.176, 10.173, 13.897], [8.619, 6.443, 6.384], [5.19, 9.317, 8.27], [2.451, 5.576, 8.694], [8.099, 9.102, 6.049], [5.506, 3.937, 20.763], [4.036, 7.438, 22.15], [2.74, 2.191, 22.525], [9.421, 9.02, 18.664], [5.182, 9.188, 22.576], [4.675, 0.764, 17.453], [9.215, 5.916, 18.596], [8.035, 3.939, 20.573], [10.134, 9.308, 15.27], [6.622, 5.688, 21.054], [1.371, 2.191, 21.05], [7.867, 9.127, 16.761], [6.758, 5.541, 18.903], [9.294, 6.413, 15.969], [1.373, 9.19, 21.048], [0.138, 5.602, 17.215], [10.434, 2.188, 22.577], [2.949, 0.295, 18.386], [6.24, 7.341, 17.313], [2.741, 9.192, 22.523], [2.739, 5.694, 22.524], [4.036, 0.438, 22.153], [8.087, 3.987, 18.439], [2.588, 2.34, 15.353], [2.784, 4.066, 18.407], [4.404, 9.462, 12.754], [4.0, 8.891, 17.955], [6.883, 3.884, 16.751], [5.75, 9.352, 16.928], [2.786, 7.44, 20.566], [1.66, 9.215, 18.972], [5.18, 5.687, 22.576], [1.717, 0.196, 16.859], [7.99, 5.69, 22.53], [7.286, 2.143, 18.906], [5.582, 2.264, 16.365], [0.256, 3.94, 20.764], [6.721, 9.314, 18.945], [0.257, 7.44, 20.763], [10.434, 9.189, 22.576], [9.286, 7.439, 22.156], [4.761, 1.048, 14.613], [7.017, 0.832, 16.549], [5.494, 5.459, 17.129], [9.655, 0.7, 17.178], [0.284, 9.299, 17.114], [4.035, 3.937, 22.154], [8.036, 0.439, 20.571], [1.984, 2.17, 18.749], [7.992, 2.191, 22.531], [8.037, 7.438, 20.572], [8.548, 10.466, 15.212], [1.487, 5.673, 18.97], [6.623, 2.19, 21.056], [3.974, 5.841, 18.416], [4.973, 3.435, 14.544], [4.491, 3.531, 17.504], [2.785, 0.44, 20.567], [5.508, 0.44, 20.764], [9.288, 0.438, 22.154], [0.257, 0.439, 20.76], [1.371, 5.691, 21.05], [2.72, 7.432, 18.456], [5.182, 2.188, 22.58], [6.624, 9.189, 21.053], [8.13, 0.273, 18.397], [5.51, 7.438, 20.763], [9.286, 3.939, 22.157], [7.991, 9.192, 22.529], [7.986, 7.535, 18.372], [2.783, 3.94, 20.569], [10.433, 5.69, 22.578], [1.644, 4.294, 16.809], [1.232, 7.436, 17.065], [5.601, 0.138, 13.302], [5.037, 6.902, 13.059], [8.48, 5.712, 14.636], [2.039, 4.662, 12.136], [5.378, 8.566, 15.143], [8.148, 5.89, 12.87], [6.159, 4.516, 12.921], [0.686, 2.227, 16.38]]}, "structure_after_r2SCAN": {"cell_angstrom": [10.5, 10.5, 28.0], "elements": "O O O O O O O O O Si O O Si Si O Si Si Si O O O O O O O Si O O O O O Si O O O O O O O O O O Si Si Si O Si O O O Si O O O Si Si O O Si Si Si O Si O Si Si O O Si O Si Si O Hf O O O O O O O Hf Hf O O O Hf Hf O Hf O O O Hf Hf O Hf O O O Hf O O O O O O Hf O O O O Hf O O Hf O Hf Hf O O O O Hf O Hf O O O O O Hf O Hf Hf O Hf Hf O Hf O Hf O O O O Al O Al O O O Dy Dy", "tags": "1001000100101011101011011101100011011110001100100000001011101111101100002221211212211121211222111111121212112122211111221221121112222212212221221111111111", "positions_angstrom": [[4.363, 2.92, 9.04], [7.977, 2.748, 7.047], [0.426, 9.484, 7.629], [2.141, 2.406, 10.43], [2.584, 2.646, 5.919], [4.185, 0.449, 6.38], [9.515, 9.741, 5.442], [1.555, 5.898, 9.98], [2.039, 4.202, 7.946], [7.746, 1.691, 8.242], [9.478, 1.579, 14.429], [6.371, 1.012, 7.785], [3.23, 1.745, 9.367], [0.568, 9.525, 6.003], [6.448, 5.755, 14.723], [5.077, 4.374, 9.494], [1.549, 6.123, 11.573], [9.56, 9.828, 8.417], [6.624, 9.693, 10.445], [1.297, 8.131, 5.505], [8.516, 6.124, 10.315], [4.088, 0.436, 9.952], [8.597, 4.931, 5.805], [8.408, 8.214, 11.919], [7.516, 2.144, 9.822], [9.494, 2.866, 13.424], [0.085, 3.268, 6.417], [9.607, 3.329, 17.23], [5.15, 4.396, 11.097], [8.351, 9.051, 7.661], [9.152, 0.88, 8.247], [5.559, 10.349, 7.038], [3.04, 2.333, 12.753], [0.027, 6.501, 12.018], [2.138, 6.81, 7.681], [0.349, 2.766, 12.508], [9.414, 9.302, 9.917], [8.172, 2.922, 12.364], [8.52, 0.457, 11.602], [9.245, 4.48, 8.389], [2.243, 1.184, 8.072], [7.773, 6.522, 7.756], [8.931, 6.683, 11.766], [4.043, 7.979, 12.02], [9.147, 3.828, 6.881], [1.614, 5.299, 5.622], [3.656, 2.196, 14.221], [8.038, 7.598, 5.42], [1.598, 0.23, 5.67], [6.657, 4.666, 9.016], [1.607, 3.85, 6.427], [4.051, 5.562, 8.939], [10.165, 6.702, 6.785], [6.602, 9.758, 5.898], [7.514, 1.707, 11.393], [1.216, 6.734, 6.346], [9.289, 4.169, 14.374], [4.1, 6.052, 15.453], [5.059, 9.585, 9.842], [2.69, 1.112, 6.502], [5.142, 6.841, 14.515], [2.537, 7.326, 12.037], [8.182, 9.496, 10.975], [4.463, 8.195, 10.457], [1.855, 3.048, 11.91], [8.066, 5.465, 8.937], [6.065, 1.55, 12.101], [7.084, 10.044, 13.673], [8.619, 6.443, 6.384], [5.19, 9.317, 8.27], [2.451, 5.576, 8.694], [8.099, 9.102, 6.049], [5.356, 3.603, 20.506], [3.886, 7.104, 21.893], [2.591, 1.857, 22.268], [9.287, 8.644, 18.365], [5.033, 8.853, 22.318], [4.56, 0.45, 17.296], [9.11, 5.509, 18.519], [7.886, 3.605, 20.316], [9.96, 9.036, 14.985], [6.473, 5.353, 20.796], [1.222, 1.856, 20.793], [7.708, 8.89, 16.488], [6.612, 5.225, 18.626], [8.877, 6.281, 16.127], [1.223, 8.855, 20.791], [-0.034, 5.255, 17.086], [10.284, 1.853, 22.32], [2.794, -0.047, 18.134], [6.074, 7.054, 17.094], [2.592, 8.858, 22.265], [2.59, 5.36, 22.267], [3.886, 0.103, 21.896], [7.932, 3.666, 18.212], [2.574, 2.062, 15.341], [2.658, 3.751, 18.165], [4.328, 9.451, 12.596], [3.831, 8.58, 17.723], [6.78, 3.623, 16.494], [5.608, 9.079, 16.754], [2.636, 7.105, 20.308], [1.488, 8.885, 18.708], [5.031, 5.353, 22.318], [1.601, -0.168, 16.584], [7.84, 5.356, 22.272], [7.097, 1.821, 18.651], [5.49, 1.979, 16.265], [0.106, 3.606, 20.506], [6.608, 8.986, 18.694], [0.107, 7.106, 20.505], [10.284, 8.855, 22.318], [9.137, 7.105, 21.898], [4.717, 0.927, 14.474], [6.939, 0.598, 16.356], [5.341, 5.18, 16.855], [9.562, 0.362, 16.968], [0.147, 8.952, 16.823], [3.885, 3.603, 21.896], [7.886, 0.105, 20.314], [1.814, 1.841, 18.465], [7.842, 1.857, 22.273], [7.888, 7.104, 20.314], [8.443, 10.271, 15.008], [1.33, 5.352, 18.72], [6.474, 1.855, 20.798], [3.806, 5.543, 18.144], [4.858, 3.318, 14.515], [4.418, 3.248, 17.402], [2.636, 0.106, 20.31], [5.358, 0.105, 20.506], [9.139, 0.104, 21.897], [0.107, 0.105, 20.502], [1.221, 5.357, 20.792], [2.561, 7.116, 18.188], [5.033, 1.854, 22.323], [6.474, 8.855, 20.796], [8.013, -0.068, 18.161], [5.36, 7.104, 20.505], [9.136, 3.604, 21.9], [7.842, 8.858, 22.271], [7.896, 7.148, 18.032], [2.634, 3.605, 20.312], [10.283, 5.355, 22.321], [1.49, 4.0, 16.596], [1.066, 7.08, 16.794], [5.54, 0.094, 13.132], [4.913, 6.831, 12.882], [8.283, 5.635, 14.622], [2.023, 4.659, 12.122], [5.245, 8.379, 14.956], [8.083, 5.858, 12.865], [6.124, 4.216, 12.872], [0.6, 1.903, 16.256]]}, "notes_on_the_results": {"known_limit": "Where our DFT code holds a lanthanide's 4f shell in the core, it uses pslibrary's PAW files with an added f projector. That projector was set by agreement with VASP, so a repeat in VASP isn't wholly independent. "}, "run_times": ["melt and quench of 2 cells with the learned potential PET-MAD, 64 runs (154 atoms): 1,965 to 4,939 s each on 4 vCPUs (AMD EPYC, Intel Xeon).", "r²SCAN relaxation in our DFT code, 126 runs (154 atoms): 100 to 594 s each on 16 vCPUs (AMD EPYC, Intel Xeon).", "HSE06 single point in our DFT code, 4 runs (154 atoms): 413 to 609 s each on 16 vCPUs (AMD EPYC)."]}